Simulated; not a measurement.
{"formula": "InBr3", "space_group": "R-3", "property": "point defect", "of": {"defect": "F on Br's site"}, "method": {"name": "HSE06 supercell at one k-point, with the atoms held where r²SCAN+rVV10 left them after a search in PBEsol, and corrected for its size", "program": "VASP 6.6.1, with our DFT code for the band gap and the permittivities, and pydefect 0.10.1 for the correction"}, "notes": ["Charges from +2 to −2 were calculated, in a supercell of 48 atoms whose images lie 12.0 Å apart. There, at one mean-value k-point, away from Γ, VASP relaxed 17 defect structures with PBEsol, and then, with r²SCAN+rVV10, the best at each charge that the defect held. A relaxation stops, often at its first step in the second functional, once it is predicted to gain under 4 meV more in the first or 8 meV in the second, and that gain is counted. One that runs out of steps may have up to 50 meV left. The size correction (after Kumagai and Oba) uses a static permittivity of 4.3 to 8.5 by axis.", "VASP then ran HSE06 on six of the defect's structures and on the perfect cell, with the atoms held. Those are the states that were stable in r²SCAN or might become so, and the hybrid hasn't tested any other charge. The valence-band top is the perfect cell's highest level, moved by r²SCAN's step from its k-point to the true top, and the gap of 3.8 eV is HSE06's by our DFT code.", "An electron that might trap itself beside it wasn't sought.", "The remaining notes are on the crystal's structure and ground state.", "The gap of a halide in r²SCAN+rVV10 is typically 25 to 35% too narrow, by our tests."], "caution": "Some of these results are doubtful; see the notes after them.", "structure": {"cell": {"a": 6.721, "c": 18.9}, "sites": [["In", "6c", 0, 0, 0.1662], ["Br", "18f", 0.0011, 0.3467, 0.418]], "relaxed_in": "r²SCAN+rVV10", "starting_structure": "a calculated one from the Open Quantum Materials Database"}, "values": {"stable_charges": null, "transition_levels": null}, "ground_state": {"method": "r²SCAN+rVV10", "program": "our DFT code", "energy_above_hull_meV_per_atom": 0, "magnetic_order": "none"}, "notes_on_the_results": {"notes": ["Its levels in HSE06 aren't settled, since the study in r²SCAN, with self-interaction taken out, traps a hole on it, and the hybrid binds it less than that study does, and by under 0.6 eV if at all, on a structure from that study.", "Counting from the valence-band top, the study from r²SCAN+rVV10's energies, in the same gap, has (+2/+1) unsettled at 0.08 eV; (+1/0) at 0.63 eV; (0/−2) at 3.61 eV. That study's energy at a charge of +1 isn't plain r²SCAN's, whose self-interaction tends to spread a carrier. The trapped hole's energy is taken from its orbital, as calculated in the same structure without that carrier. Not all of that study's levels are settled.", "These further numbers aren't settled. By HSE06's own states, at +2, +1, 0, −1 and −2, the metastable (+1/0) lies 0.18 eV above the valence-band top, (+2/0) lies 0.51 eV above the valence-band top and (0/−2) lies 0.19 eV below the conduction-band bottom."], "on_the_method": {"known_error": "This sort of defect wasn't checked systematically, but donors' levels deeper than 0.1 eV were 0.3 eV from measured ones on average, and anion vacancies' 0.5 eV."}}, "run_times": {"this_property": ["Our DFT code, r²SCAN single point, 2 runs (8 atoms): 6 s (50 k-points) and 9 s (196 k-points) on 4 vCPUs (Intel Xeon).", "Our DFT code, r²SCAN single point with band energies, 4 runs (8 atoms): from 6 s (50 k-points, bands at 18 k-points) to 8 s (50 k-points, bands at 41 k-points) on 4 vCPUs (Intel Xeon), summing to 27 s.", "Our DFT code, HSE06 single point with band energies (8 atoms, 25 k-points, bands at 5 k-points): 52 s on 16 vCPUs (Intel Xeon).", "Our DFT code, r²SCAN DFPT Γ-point phonons, permittivity and Born charges with their ground state (8 atoms, 50 k-points, further k-points of its own for the field's response): 34 s on 16 vCPUs (Intel Xeon).", "pydefect, finite-size charge corrections, 29 runs: 2 to 4 s each on 4 vCPUs, summing to 70 s.", "Its runs, timed or not, include those on the perfect crystal, and the semilocal search for the defect's structures."]}}